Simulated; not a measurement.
{"formula": "RbIn2NpI6", "space_group": "R3", "property": "magnetic ground state among collinear orders", "method": {"name": "r²SCAN+U (U = 1 eV on Np)", "program": "dft", "known_error": "Our tests don't give its error for the magnetic order of a compound of Np or Pu, and it can choose the wrong order, or give one to a crystal that really has none."}, "notes": ["The moments are spins alone, and a site's is that within a sphere whose radius is about 0.4 of its atom's shortest bond.", "The values with spin–orbit coupling rest on a further run, with no atom moved and the spins started along c. All the others leave it out. A small change in an actinide's spin doesn't show that the coupling matters little.", "The moments on neptunium are the spins alone, without the orbital moment, which opposes the spin and is usually as large or larger. The real moments on neptunium, and their order, may be quite different, or they may vanish."], "caution": "Some of these results are doubtful; see the notes after them.", "structure": {"cell": {"a": 8.697, "c": 22.746}, "sites": [["Rb", "3a", 0, 0, 0], ["In", "3a", 0, 0, 0.1959], ["In", "3a", 0, 0, 0.709], ["Np", "3a", 0, 0, 0.5139], ["I", "9b", 0.0512, 0.3508, 0.1054], ["I", "9b", 0.0666, 0.6927, 0.2695]], "relaxed_in": "r²SCAN+U (U = 1 eV on Np)", "starting_structure": "a calculated one from the Alexandria database"}, "values": {"magnetic_order": "ferromagnetic", "kind_of_order_is_decided_in_this_method": false, "net_moment_μB_per_formula_unit": 4.0, "magnetisation_T": 0.094, "site_moments_μB": {"Np": 3.87}, "with_spin_orbit": {"sizes_of_spin_moments_μB": {"Np": 3.74}, "net_spin_moment_μB_per_formula_unit": 3.89}, "without_it_on_the_same_k_points": {"sizes_of_spin_moments_μB": {"Np": 3.87}, "net_spin_moment_μB_per_formula_unit": 4.0}}, "ground_state": {"method": "r²SCAN+U", "program": "dft", "energy_above_hull_meV_per_atom": 39}, "notes_on_the_results": {"notes": ["The magnetic order is undecided, since the lowest states are too close to rank with confidence. One of them has opposed spins and no net moment, and the values are for another. The spins lie 8.7 Å or more apart and hardly couple, so they would be paramagnetic at all but the lowest temperatures.", "This is the lowest state found from seven collinear starts. With the full k-points, and relaxed only where that promised a gain, the best other state, in which the share of Np–Np pairs that are opposed is 2/3 at 8.70 Å and 1/3 at 9.09 Å, lies within 0.1 meV per Np of it.", "The electrons with a U may settle in several states, and this is the lowest that a search found in this cell."]}}